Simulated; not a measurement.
{"formula": "Sr2Zn2In", "space_group": "Cmmm", "property": "relaxed structure and formation energy", "method": {"name": "r²SCAN", "program": "dft", "known_error": "On alloys and other crystals with few anions or none in our tests, it missed measured formation enthalpies by 0.05 eV per atom and volumes by 1.5% on average. Its competing phases and elements may have used any of our builds. Put on one zero, their energies agreed within 0.13 meV per atom in nine of ten, but about one magnetic run in fifty ended in another state."}, "notes": ["The hull is built from a list of measured and predicted phases of these elements, in the same method. Most of those were relaxed by a learned potential and then loosely by DFT, which in a few left the potential's cell as it was.", "The states at the Fermi level are averaged over about 0.1 eV.", "The formation energy is relative to fcc Sr (ferromagnetic in r²SCAN, unlike the real metal; the moments lower that metal by about 8 meV per Sr atom), hcp Zn and tetragonal In."], "structure": {"cell": {"a": 4.481, "b": 14.988, "c": 4.184}, "sites": [["Sr", "4i", 0, 0.1239, 0], ["Zn", "4j", 0, 0.2935, 0.5], ["In", "2c", 0.5, 0, 0.5]], "relaxed_in": "r²SCAN", "before_relaxation": {"source": "a calculated one from the Alexandria database", "space_group": "Cmmm", "cell": {"a": 4.52, "b": 15.291, "c": 4.152}, "sites": [["Sr", "4i", 0, 0.1228, 0], ["Zn", "4j", 0, 0.2933, 0.5], ["In", "2c", 0.5, 0, 0.5]]}}, "values": {"formation_energy_eV_per_atom": -0.346, "energy_above_hull_meV_per_atom": 27, "cohesive_energy_eV_per_atom": 2.13, "band_gap_eV": 0.0, "states_at_fermi_level_per_eV_per_atom": 0.49, "unenhanced_sommerfeld_coefficient_mJ_per_K2_per_mol_of_atoms": 1.16, "density_g_per_cm3": 4.97, "volume_Å3_per_atom": 28.1, "magnetic_order": "none", "dimensions_of_bonding": 3, "is_polar": false, "nearest_neighbours_Å": {"Zn–Zn": 2.59, "Zn–In": 3.09, "Sr–Zn": 3.29}, "neighbours": {"Sr": "6 Zn (2 at 3.29 and 4 at 3.31 Å), 4 In at 3.58 Å and 1 Sr at 3.71 Å", "Zn": "2 Zn at 2.59 Å (120° apart), 1 In at 3.09 Å and 6 Sr (2 at 3.29 and 4 at 3.31 Å)", "In": "2 Zn at 3.09 Å (180° apart) and 8 Sr at 3.58 Å"}, "lowest_mixture_of_other_formulas": [{"formula": "SrZn2", "space_group": "Imma", "share_of_atoms": 0.6, "formation_energy_eV_per_atom": -0.246, "structure_is_from": "the Materials Project"}, {"formula": "SrIn", "space_group": "Fdd2", "share_of_atoms": 0.4, "formation_energy_eV_per_atom": -0.564, "structure_is_from": "the Materials Project"}], "energy_above_that_mixture_meV_per_atom": 27}, "notes_on_the_results": {"notes": ["DFT reaches this structure both by itself and after a learned potential has taken the relaxation's first steps. No distortion of lower symmetry was looked for, except any that an order of spins or orbitals brings, so the crystal may be unstable against one.", "Another structure of this formula, one from Alexandria in space group C2/c, lies 22 meV per atom below the crystal. That structure has a formation energy of −0.368 eV per atom and 27.5 Å³ per atom, and is listed with 10 atoms in its primitive cell. On its own mesh of k-points, that structure's gap is zero in r²SCAN.", "No lower state came from starting with parallel spins."]}, "run_times": {"relaxation_and_ground_state": ["The learned potential PET-MAD, first guess at the structure, which DFT may not use (5 atoms): 12 s on 4 vCPUs (AMD EPYC).", "r²SCAN single point, 6 runs (5 atoms): from 5 s (224 k-points, light settings) to 14 s (72 k-points, spin-polarised) on 4 vCPUs (AMD EPYC), summing to 56 s.", "r²SCAN relaxation, 2 runs (5 atoms): 7 s (96 k-points, 5 steps) and 15 s (280 k-points, 9 steps) on 4 vCPUs (AMD EPYC).", "r²SCAN relaxation (5 atoms, 672 k-points, 5 steps): 12 s on 16 vCPUs (AMD EPYC).", "r²SCAN single point with band energies (5 atoms, 336 k-points, bands at 286 k-points): 10 s on 16 vCPUs (AMD EPYC).", "Together these used 12 vCPU-minutes."]}}